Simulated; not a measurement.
{"formula": "FrTa(AsO4)2", "space_group": "C2/m", "property": "electric field gradients and quadrupole couplings", "method": {"name": "r²SCAN", "program": "dft", "known_error": "In our tests on 74 crystals, 83 quadrupole couplings of various elements lay typically 10% from the measured ones, and within 25% four times in five, though small ones can be far off."}, "notes": ["The gradients are for atoms at rest. Vzz is the tensor's principal value of largest size. A coupling is the size of eQVzz/h, for the isotope's tabulated quadrupole moment Q (Stone, IAEA, INDC(NDS)-0833, 2021). A site's number counts its element's sites in the structure's order.", "Spin–orbit coupling is left out, which can move the gradients at and beside Ta. In our tests it moved some heavy elements' by next to nothing, and Bi's in Bi₂Se₃ by over half.", "We haven't compared a gradient at Fr with measurement, so the known error doesn't cover it.", "The remaining notes are on the crystal's structure and ground state.", "Nearly all the compounds of Fr from which the hull is built are copies of like elements' compounds, so a missing competing phase is likelier than usual.", "In a wide-gap oxide of Ti, V, Nb, Ta, Mo or W, the gap in r²SCAN is typically 0 to 15% below the measured edge of absorption, by our tests."], "values": {"sites": {"Fr": {"Vzz_1e21_V_per_m2": 9.75, "asymmetry": 0.77}, "Ta": {"Vzz_1e21_V_per_m2": 6.94, "asymmetry": 0.56, "isotope": "181Ta", "quadrupole_coupling_size_MHz": 532, "highest_NQR_line_MHz": 110}, "As": {"Vzz_1e21_V_per_m2": -12.5, "asymmetry": 0.14, "Vzz_axis": "towards a neighbouring O", "isotope": "75As", "quadrupole_coupling_size_MHz": 93.8, "highest_NQR_line_MHz": 47.1}, "O1": {"Vzz_1e21_V_per_m2": 12.2, "asymmetry": 0.03, "isotope": "17O", "quadrupole_coupling_size_MHz": 7.55, "highest_NQR_line_MHz": 2.26}, "O2": {"Vzz_1e21_V_per_m2": 14.9, "asymmetry": 0.01, "isotope": "17O", "quadrupole_coupling_size_MHz": 9.22, "highest_NQR_line_MHz": 2.77}, "O3": {"Vzz_1e21_V_per_m2": 12.2, "asymmetry": 0.07, "isotope": "17O", "quadrupole_coupling_size_MHz": 7.58, "highest_NQR_line_MHz": 2.27}}}, "structure": {"cell": {"a": 8.839, "b": 5.47, "c": 9.18, "beta": 94.47}, "sites": [["Fr", "2a", 0, 0, 0], ["Ta", "2c", 0, 0, 0.5], ["As", "4i", 0.3643, 0, 0.6882], ["O", "4i", 0.217, 0, 0.5569], ["O", "4i", 0.3188, 0, 0.8564], ["O", "8j", 0.0281, 0.2529, 0.3505]], "relaxed_in": "r²SCAN", "starting_structure": "a guess, made by putting other elements into another crystal's structure, with its cell estimated from like compounds, by learned potentials and a fit to DFT's volumes"}, "ground_state": {"method": "r²SCAN", "program": "dft", "energy_above_hull_meV_per_atom": 0, "magnetic_order": "none"}, "notes_on_the_results": {"notes": ["By Löwdin's projections, As's p orbital along the axis of Vzz holds 0.65 electrons, and the two across it 0.66 each on average. These counts move charge from anions to cations, so they compare only between sites with like neighbours, and to about 0.03 electron. In our tests an imbalance of under 0.2 electron followed the gradient poorly."]}, "run_times": {"this_property": ["r²SCAN single point with electric field gradients (12 atoms, 180 k-points): 34 s on 4 vCPUs (Intel Xeon).", "r²SCAN single point (12 atoms, 180 k-points): 35 s on 4 vCPUs (Intel Xeon).", "Together these used 4.6 vCPU-minutes."]}}